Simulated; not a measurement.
{"title": "Selective deposition: binding and first reactions of SiH₃(NSi₂H₆) [trisilylamine] on amorphous SiO₂ with 4.1 OH per nm²", "notation": "A star marks what is bound to the surface. NSi₂H₆ is disilylamido.", "series": [{"series": "Selective deposition: SiH₃(NSi₂H₆) [trisilylamine] on each surface", "what_changes": "the surface"}, {"series": "Selective deposition: each precursor on amorphous SiO₂ with 4.1 OH per nm²", "what_changes": "the precursor"}], "method": {"slab": "The slab was cut from a glass that the learned potential PET-MAD-S 1.6 quenched from the melt, and that r²SCAN+rVV10 relaxed to zero stress. Its lower part is held, and the cut bonds there are capped with H or OH. That potential chose which silanols to condense, and annealed the top, and r²SCAN+rVV10 then chose among several forms. For this record DFT relaxed all but the 34 held atoms of the slab's 101 (Si₂₉H₁₂O₆₀), in a periodic cell of 12.05 by 12.04 Å at 91° (1.45 nm²) that is 30 Å high.", "dft": "Plane-wave PAW DFT, with a cutoff of 540 eV (around which the plane waves fade out), the Γ point alone, Gaussian smearing of 0.01 eV and a dipole correction. Each gas is one molecule in a box, at the same cutoff. Structures were converged on r²SCAN+rVV10's own forces, to 0.03 eV/Å unless a doubt says otherwise, by our optimiser, in which a learned potential only chooses the next point. Each energy is then a single point with a search for lower electronic states, magnetic ones included. The values in HSE06-D3(BJ), optB88-vdW, rev-vdW-DF2 and ωB97M-V are such single points on r²SCAN+rVV10's structures, and not those methods' own minima or saddles.", "search_for_poses": "Poses of the whole molecule were proposed by the learned potential PET-MAD-S 1.6.0 and another learned potential, from 240 starts and by brief heating. DFT relaxed 7 of the lowest. The bound state is the lowest that stayed whole, of those and of the reactions' own starts, and a lower one may exist.", "search_for_reactions": "The sorts of reaction were chosen by rule, from the molecule's groups and the face's sites. Each was searched with the potential PET-MAD (PET-MAD-S 1.6, learned from r²SCAN without spin), with D3(BJ) added, from many docked starts at a few sites of each kind and from the lowest poses, by climbing from half-made bonds and by driving them. A second search with a learned potential proposed further paths. DFT followed the likeliest paths of the likeliest sorts, going by their tops and by how firmly their products are held. A product is its own path's, and a lower one may lie at another site. A saddle has a negative curvature in DFT, and was followed down on both sides. No barrier was searched for between the gas, the bound state and a path's own start. A lower path, or another reaction altogether, may exist.", "warnings": "The optimiser's points go through the program's interface for dynamics, which can warn of a trajectory's energy whenever the search jumps to an unrelated structure. A real change of electronic state at a given structure shows against its single point, and is then listed as a doubt.", "states": "All of these are r²SCAN+rVV10's, unless a key names another method. An atom's number is its place in the cell, and a bonded neighbour is any atom within about 1.3 times the sum of the covalent radii, which at a saddle can be a mere contact. Energies count from the surface before the step, with any arriving gas far away. An imaginary wavenumber is from DFT's curvature along a direction that the optimiser's model gave, so its size is a lower limit. A slab's gap and edges are those of the whole thin slab at its k-points, surface states and underside included, so they aren't the material's own. Where a molecule has no bound empty level, its LUMO is a state of its box. The dipole is the whole cell's, and is positive where its positive end is on top. Lists of vibrations hold the other atoms still, and so can give a smaller imaginary one. Positions are those of the molecule and the atoms that hold it, with the vacuum along +z."}, "known_errors": ["This method's transition states missed our check against measurements: r²SCAN+rVV10 put 18 of 19, mostly of small molecules on silicon and metals, lower against the gas than experiments do, and was off by 0.38 eV on average (76% of their mean size, or 3.7 decades in a rate at 250 °C), and rev-vdW-DF2 by 0.30 eV (59%). A second check judged r²SCAN+rVV10's mean errors by pass marks that we fixed beforehand. Its measurements are mostly of small molecules, and its desorptions mostly of weakly bound ones, near 200 K. The 55 free-energy barriers to desorption from metals were 22% off, mostly too high, which passes, but is no better than guessing one value for all (rev-vdW-DF2 was 30% off, mostly too low, and misses). Without Au and Ag r²SCAN+rVV10's error is 32%, which would miss. The 31 on bare oxides and graphite were 18% off, which passes (rev-vdW-DF2 was 29% off, and misses). The 20 prefactors of desorption were 1.5 decades off, mostly too high, which only just passes, but is no better than guessing one value for all. The 16 free-energy barriers to a first reaction on metals were 26% off, mostly too low, which misses (rev-vdW-DF2 was 26% off, mostly too low, and misses). The 14 free-energy barriers to a layer's decomposition on metals were 51% off, mostly too high, which misses, and is no better than guessing one value for all (rev-vdW-DF2 was 50% off, and misses). The worst was four times too high, in a perfect layer that left its fragments no free site, and 3 more layers gave no value. The 10 chances that a precursor reacts at a collision were 4.2 decades off, too high in 8, which misses, and is no better than guessing one value for all (rev-vdW-DF2 was 4.0 decades off, too high in 8, and misses). About half of those references are our estimates from the dose that saturates a face, whereas the calculation is for its best site. The 12 chances that H₂ or CH₄ reacts at a collision with a metal were 1.6 decades off, too high in 12, which passes (rev-vdW-DF2 was 1.0 decades off, too high in 10, and passes). The 43 full layers' densities were 27% off, which misses. On metals the outcome was right for 42 of 43 molecules that react on heating, and 18 of 27 that leave whole, which misses. Another 5 of its slowest cases hadn't ended. No rate was checked for a precursor of Mo, Ru or Hf, on a native oxide, or for any precursor on a layer.", "In r²SCAN+rVV10, 39 bound states moved by 0.02 eV on average (1% of the binding), and by 0.2 eV at most. The tops of 34 fastest reactions moved by 0.11 eV (11% of the barrier): four were lower by 0.1 to 0.5 eV, and three were higher, the worst by 0.8 and 1.2 eV. Once a slower reaction's top fell by 0.5 eV, which made it the fastest. Both searches share their potentials and their rules for sites, so they can miss the same path.", "Outside the rates, energies are electronic ones, extrapolated to no smearing, with no zero-point, thermal or entropy terms and no spin–orbit coupling. They hold for this slab and coverage, and the slab's size wasn't varied for this case.", "The face is one ideal slab, without steps, defects or impurities other than any that its description names, and it carries one such molecule in each cell.", "These are calculated steps on ideal slabs, and no forecast of whether or where a film grows, even where the methods agree. A rule that we built on such steps called 22 of 50 published cases of selective deposition rightly (44%), where always saying “no selectivity” gets 25.", "The SiO₂ slab isn't in its lowest form. The values here count from the slab as it was prepared, unless they say otherwise."], "doubts": ["This is one patch of 1.5 nm² of one glass, whose sites differ from each other and from other patches'. It has strained small rings, and hollows about 5 Å deep."], "binding": {"value": {"quantity": "adsorption energy, which is negative where it binds. With its sign turned it's the barrier to desorption, if none lies in the way of adsorption", "eV": {"r²SCAN+rVV10": -0.69, "HSE06-D3(BJ)": -0.92, "optB88-vdW": -0.95, "rev-vdW-DF2": -0.66, "ωB97M-V": -0.78}, "agreement": "The slab's 5 methods with dispersion agree on the sign, and span 0.29 eV, or 42% of r²SCAN+rVV10's value."}, "relaxed_poses_above_the_lowest_in_r²SCAN+rVV10_eV": "0.00, 0.01, 0.01, 0.02, 0.03, 0.13, 0.15. These are the relaxations' own energies, before any search for a lower magnetic state.", "held_by": "1 dihydrogen bond between its H and the face's H", "shortest_distances_Å": {"its H to the face's H": 1.69}, "states": {"the surface alone": {"bonded_neighbours_Å": {"H101": "O100 0.96"}, "bader_charges_e": {"H101": 0.62}, "gap_eV": {"r²SCAN+rVV10": 6.22, "HSE06-D3(BJ)": 7.34}, "band_edges_from_the_vacuum_eV": {"r²SCAN+rVV10": {"highest_filled": -8.15, "lowest_empty": -1.93}, "HSE06-D3(BJ)": {"highest_filled": -9.09, "lowest_empty": -1.75}}, "dipole_e_Å": -0.49}, "the free molecule": {"bonded_neighbours_Å": {"Si102": "H105 1.48, H104 1.48, H103 1.48, N107 1.73", "Si106": "H111 1.48, H110 1.48, H109 1.48, N107 1.73", "H110": "Si106 1.48"}, "bader_charges_e": {"Si102": 2.91, "Si106": 2.91, "H110": -0.7}, "homo_lumo_gap_eV": {"r²SCAN+rVV10": 5.72, "HSE06-D3(BJ)": 6.39}}, "the bound molecule": {"bonded_neighbours_Å": {"H101": "O100 0.97", "Si102": "H104 1.48, H103 1.48, H105 1.48, N107 1.74", "Si106": "H111 1.48, H109 1.48, H110 1.50, N107 1.72", "H110": "Si106 1.50"}, "bader_charges_e": {"H101": 0.62, "Si102": 2.9, "Si106": 2.91, "H110": -0.7, "sum over the atoms from the gas": 0.06}, "gap_eV": {"r²SCAN+rVV10": 4.89, "HSE06-D3(BJ)": 5.68}, "dipole_e_Å": -0.52}}, "vibrations": {"method": "r²SCAN+rVV10, harmonic, with imaginary wavenumbers written as negative", "moving_atoms": "H9NSi3", "zero_point_energy_less_the_reactants_eV": 0.05, "wavenumbers_per_cm": [2260, 2255, 2252, 2228, 2225, 2220, 2217, 2212, 2140, 1027, 1011, 999, 986, 971, 960, 943, 937, 931, 929, 923, 738, 722, 704, 698, 688, 654, 494, 242, 219, 214, 189, 176, 112, 106, 83, 65, 59, 39, 32]}, "positions_Å": "O100 -0.96 5.34 15.83; H101 -0.34 4.61 15.70; Si102 3.07 5.60 16.88; H103 3.78 6.77 16.30; H104 3.74 5.19 18.13; H105 1.66 5.97 17.20; Si106 1.90 3.05 15.82; N107 3.06 4.32 15.70; Si108 4.37 4.31 14.55; H109 1.50 2.88 17.24; H110 0.65 3.40 15.06; H111 2.41 1.79 15.25; H112 5.64 4.48 15.28; H113 4.34 3.01 13.83; H114 4.28 5.41 13.57"}, "reactions": [{"sort": "exchange of its NSi₂H₆ with the face's O–H", "equation": "O–H* + SiH₃(NSi₂H₆) → O–SiH₃* + disilazane", "reacting_bonds": {"where_the_path's_search_began": "at an OH bonded to one Si, whose proton is passed on by an OH bonded to one Si", "bonds_to_form": ["H97–N107", "Si102–O98", "H99–O96"], "bonds_to_break": ["O96–H97", "O98–H99"], "bonds_free_to_break_or_stay": ["Si102–N107"]}, "outcome": "One saddle was found on the path.", "values": [{"quantity": "barrier, from the bound molecule to the highest saddle", "eV": {"r²SCAN+rVV10": 0.62, "HSE06-D3(BJ)": 0.76, "optB88-vdW": 0.63, "rev-vdW-DF2": 0.52, "ωB97M-V": 0.72}, "agreement": "The slab's 5 methods with dispersion span 0.24 eV, or 39% of r²SCAN+rVV10's value."}, {"quantity": "energy of the highest saddle, from the reactants apart", "eV": {"r²SCAN+rVV10": -0.07, "HSE06-D3(BJ)": -0.16, "optB88-vdW": -0.32, "rev-vdW-DF2": -0.15, "ωB97M-V": -0.07}, "agreement": "The slab's 5 methods with dispersion agree on the sign, and span 0.25 eV, about a value near zero."}, {"quantity": "reaction energy with all the products on the surface, from the reactants apart", "eV": {"r²SCAN+rVV10": -1.02, "HSE06-D3(BJ)": -1.13, "optB88-vdW": -1.18, "rev-vdW-DF2": -0.95, "ωB97M-V": -1.1}, "agreement": "The slab's 5 methods with dispersion agree on the sign, and span 0.23 eV, or 23% of r²SCAN+rVV10's value."}, {"quantity": "reaction energy with the by-product in the gas, from the reactants apart", "eV": {"r²SCAN+rVV10": -0.46, "HSE06-D3(BJ)": -0.46, "optB88-vdW": -0.5, "rev-vdW-DF2": -0.44, "ωB97M-V": -0.48}, "agreement": "The slab's 5 methods with dispersion agree on the sign, and span 0.06 eV, or 13% of r²SCAN+rVV10's value."}, {"quantity": "desorption energy of the by-product, which includes the surface's relaxation afterwards, with no barrier searched for", "eV": {"r²SCAN+rVV10": 0.57, "HSE06-D3(BJ)": 0.67, "optB88-vdW": 0.68, "rev-vdW-DF2": 0.5, "ωB97M-V": 0.62}, "agreement": "The slab's 5 methods with dispersion agree on the sign, and span 0.18 eV, or 32% of r²SCAN+rVV10's value."}], "notes": ["Where two minima follow each other on the path, the saddle between them wasn't located. They can differ in conformation or in bonding."], "states": [{"state": "the path's start", "is": "a minimum", "energy_eV": -0.57, "lengths_Å": {"H97–N107": 1.85, "Si102–O98": 3.56, "H99–O96": 1.61, "O96–H97": 0.99, "O98–H99": 0.98, "Si102–N107": 1.76}, "bonded_neighbours_Å": {"O96": "H97 0.99, Si72 1.63", "H97": "O96 0.99", "O98": "H99 0.98, Si74 1.59", "H99": "O98 0.98", "Si102": "H103 1.48, H105 1.48, H104 1.48, N107 1.76", "N107": "Si106 1.76, Si102 1.76, Si108 1.76"}, "bader_charges_e": {"O96": -1.47, "H97": 0.62, "O98": -1.51, "H99": 0.66, "Si102": 2.89, "N107": -2.38, "sum over the atoms from the gas": 0.06}, "gap_eV": {"r²SCAN+rVV10": 5.34, "HSE06-D3(BJ)": 6.12}, "dipole_e_Å": -0.3}, {"state": "the saddle", "is": "a saddle", "energy_eV": -0.07, "lengths_Å": {"H97–N107": 1.04, "Si102–O98": 2.31, "H99–O96": 1.17, "O96–H97": 1.85, "O98–H99": 1.22, "Si102–N107": 1.86}, "angles_deg": {"O96–H97–N107": 167, "Si102–N107–H97": 110, "H99–O98–Si102": 111, "N107–Si102–O98": 83, "H97–O96–H99": 71, "O98–H99–O96": 171}, "imaginary_wavenumber_per_cm": 187, "bonded_neighbours_Å": {"O96": "H99 1.17, Si72 1.59", "H97": "N107 1.04", "O98": "H99 1.22, Si74 1.59", "H99": "O96 1.17, O98 1.22", "Si102": "H105 1.47, H103 1.47, H104 1.51, N107 1.86", "N107": "H97 1.04, Si106 1.82, Si108 1.84, Si102 1.86"}, "bader_charges_e": {"O96": -1.55, "H97": 0.49, "O98": -1.55, "H99": 0.66, "Si102": 2.89, "N107": -2.11}, "gap_eV": {"r²SCAN+rVV10": 5.75, "HSE06-D3(BJ)": 6.66}, "dipole_e_Å": -0.09}, {"state": "intermediate 1", "is": "a minimum", "energy_eV": -0.2, "lengths_Å": {"H97–N107": 1.03, "Si102–O98": 1.87, "H99–O96": 1.0, "O96–H97": 2.16, "O98–H99": 1.54, "Si102–N107": 1.91}}, {"state": "the path's end", "is": "a minimum", "energy_eV": -1.02, "lengths_Å": {"H97–N107": 1.01, "Si102–O98": 1.67, "H99–O96": 0.97, "O96–H97": 3.06, "O98–H99": 1.73, "Si102–N107": 3.53}, "bonded_neighbours_Å": {"O96": "H99 0.97, Si72 1.61", "H97": "N107 1.01", "O98": "Si74 1.62, Si102 1.67", "H99": "O96 0.97", "Si102": "H105 1.47, H104 1.48, H103 1.48, O98 1.67", "N107": "H97 1.01, Si106 1.73, Si108 1.73"}, "bader_charges_e": {"O96": -1.5, "H97": 0.41, "O98": -1.68, "H99": 0.66, "Si102": 2.94, "N107": -2.0}, "gap_eV": {"r²SCAN+rVV10": 4.64, "HSE06-D3(BJ)": 5.48}, "dipole_e_Å": -0.46}, {"state": "the surface after the step", "is": "a minimum", "lengths_Å": {"Si102–O98": 1.66, "H99–O96": 0.97, "O98–H99": 1.74}, "bonded_neighbours_Å": {"O96": "H99 0.97, Si72 1.62", "O98": "Si74 1.62, Si102 1.66", "H99": "O96 0.97", "Si102": "H104 1.48, H103 1.48, H105 1.48, O98 1.66"}, "bader_charges_e": {"O96": -1.49, "O98": -1.68, "H99": 0.65, "Si102": 2.94}, "gap_eV": {"r²SCAN+rVV10": 6.21, "HSE06-D3(BJ)": 7.35}, "band_edges_from_the_vacuum_eV": {"r²SCAN+rVV10": {"highest_filled": -8.01, "lowest_empty": -1.8}, "HSE06-D3(BJ)": {"highest_filled": -8.94, "lowest_empty": -1.59}}, "dipole_e_Å": -0.39}, {"state": "the leaving gas", "is": "a molecule of Si₂NH₇", "lengths_Å": {"H97–N107": 1.01}, "bonded_neighbours_Å": {"H97": "N107 1.01", "N107": "H97 1.01, Si106 1.72, Si108 1.72"}, "bader_charges_e": {"H97": 0.39, "N107": -1.99}, "homo_lumo_gap_eV": {"r²SCAN+rVV10": 5.85, "HSE06-D3(BJ)": 6.38}}], "vibrations_at_its_top": {"method": "r²SCAN+rVV10, harmonic, with imaginary wavenumbers written as negative", "moving_atoms": "H11NO2Si3", "zero_point_energy_less_the_reactants_eV": -0.01, "wavenumbers_per_cm": [3058, 2301, 2294, 2293, 2276, 2272, 2262, 2258, 2251, 2100, 1442, 1268, 1216, 1168, 1070, 1041, 979, 962, 957, 949, 942, 930, 919, 915, 835, 802, 799, 775, 704, 671, 641, 627, 612, 604, 522, 453, 432, 298, 288, 275, 265, 216, 205, 179, 173, 91, 87, 84, 38, 26, -121]}, "positions_Å": {"the saddle": "Si72 8.27 6.39 14.72; Si74 7.37 1.96 14.85; O96 8.34 5.12 15.68; H97 6.70 5.29 16.50; O98 7.26 3.03 16.02; H99 7.86 4.06 15.78; Si102 5.39 3.42 17.32; H103 4.80 2.63 16.23; H104 4.20 3.77 18.17; H105 6.35 2.89 18.30; Si106 5.53 6.25 18.31; N107 5.72 5.18 16.85; Si108 4.59 5.75 15.50; H109 6.06 5.49 19.46; H110 6.29 7.48 18.05; H111 4.08 6.51 18.44; H112 3.35 5.00 15.78; H113 4.39 7.20 15.68; H114 5.22 5.36 14.23", "the surface after the step": "Si72 8.26 6.39 14.71; Si74 7.40 1.82 14.84; O96 8.52 5.03 15.55; O98 7.22 2.78 16.13; H99 7.85 4.35 15.71; Si102 6.53 2.70 17.65; H103 5.28 1.91 17.58; H104 6.26 4.09 18.05; H105 7.49 2.06 18.57"}}, {"sort": "exchange of its H with the face's O–H", "equation": "O–H* + SiH₃(NSi₂H₆) → O–SiH₂(NSi₂H₆)* + H₂", "reacting_bonds": {"where_the_path's_search_began": "at an OH bonded to one Si, whose proton is passed on by an OH bonded to one Si", "bonds_to_form": ["H97–H103", "Si102–O98", "H99–O96"], "bonds_to_break": ["O96–H97", "Si102–H103", "O98–H99"]}, "outcome": "One saddle was found on the path.", "values": [{"quantity": "barrier, from the bound molecule to the highest saddle", "eV": {"r²SCAN+rVV10": 1.39, "HSE06-D3(BJ)": 1.61, "optB88-vdW": 1.67, "rev-vdW-DF2": 1.45, "ωB97M-V": 1.74}, "agreement": "The slab's 5 methods with dispersion span 0.35 eV, or 25% of r²SCAN+rVV10's value."}, {"quantity": "energy of the highest saddle, from the reactants apart", "eV": {"r²SCAN+rVV10": 0.7, "HSE06-D3(BJ)": 0.69, "optB88-vdW": 0.72, "rev-vdW-DF2": 0.78, "ωB97M-V": 0.96}, "agreement": "The slab's 5 methods with dispersion agree on the sign, and span 0.27 eV, or 39% of r²SCAN+rVV10's value."}, {"quantity": "reaction energy with all the products on the surface, from the reactants apart", "eV": {"r²SCAN+rVV10": -1.41, "HSE06-D3(BJ)": -1.42, "optB88-vdW": -1.54, "rev-vdW-DF2": -1.34, "ωB97M-V": -1.43}, "agreement": "The slab's 5 methods with dispersion agree on the sign, and span 0.20 eV, or 14% of r²SCAN+rVV10's value."}, {"quantity": "reaction energy with the by-product in the gas, from the reactants apart", "eV": {"r²SCAN+rVV10": -1.36, "HSE06-D3(BJ)": -1.35, "optB88-vdW": -1.46, "rev-vdW-DF2": -1.29, "ωB97M-V": -1.37}, "agreement": "The slab's 5 methods with dispersion agree on the sign, and span 0.17 eV, or 12% of r²SCAN+rVV10's value."}, {"quantity": "desorption energy of the by-product, which includes the surface's relaxation afterwards, with no barrier searched for", "eV": {"r²SCAN+rVV10": 0.05, "HSE06-D3(BJ)": 0.07, "optB88-vdW": 0.08, "rev-vdW-DF2": 0.06, "ωB97M-V": 0.06}, "agreement": "The slab's 5 methods with dispersion agree on the sign, and span 0.03 eV, about a value near zero."}], "states": [{"state": "the saddle", "is": "a saddle", "energy_eV": 0.7, "lengths_Å": {"H97–H103": 1.21, "Si102–O98": 1.8, "H99–O96": 1.12, "O96–H97": 1.07, "Si102–H103": 1.69, "O98–H99": 1.27}, "angles_deg": {"O96–H97–H103": 151, "Si102–H103–H97": 124, "H103–Si102–O98": 83, "H99–O98–Si102": 113, "H97–O96–H99": 90, "O98–H99–O96": 155}, "imaginary_wavenumber_per_cm": 815, "bonded_neighbours_Å": {"O96": "H97 1.07, H99 1.12, Si72 1.65", "H97": "O96 1.07", "O98": "Si74 1.63, Si102 1.80", "H99": "O96 1.12", "Si102": "H104 1.48, H105 1.52, H103 1.69, N107 1.78, O98 1.80", "H103": "Si102 1.69"}, "bader_charges_e": {"O96": -1.43, "H97": 0.56, "O98": -1.61, "H99": 0.67, "Si102": 3.0, "H103": -0.64}, "gap_eV": {"r²SCAN+rVV10": 4.77, "HSE06-D3(BJ)": 5.51}, "dipole_e_Å": -0.62}, {"state": "the path's end", "is": "a minimum", "energy_eV": -1.41, "lengths_Å": {"H97–H103": 0.74, "Si102–O98": 1.66, "H99–O96": 0.97, "O96–H97": 3.31, "Si102–H103": 5.63, "O98–H99": 1.77}, "bonded_neighbours_Å": {"O96": "H99 0.97, Si72 1.62", "H97": "H103 0.74", "O98": "Si74 1.62, Si102 1.66", "H99": "O96 0.97", "Si102": "H104 1.47, H105 1.48, O98 1.66, N107 1.72", "H103": "H97 0.74"}, "bader_charges_e": {"O96": -1.49, "H97": 0.01, "O98": -1.68, "H99": 0.65, "Si102": 3.06, "H103": -0.01}, "gap_eV": {"r²SCAN+rVV10": 5.55, "HSE06-D3(BJ)": 6.39}, "dipole_e_Å": -0.3}, {"state": "the surface after the step", "is": "a minimum", "lengths_Å": {"Si102–O98": 1.66, "H99–O96": 0.97, "O98–H99": 1.76}, "bonded_neighbours_Å": {"O96": "H99 0.97, Si72 1.62", "O98": "Si74 1.62, Si102 1.66", "H99": "O96 0.97", "Si102": "H104 1.47, H105 1.48, O98 1.66, N107 1.72"}, "bader_charges_e": {"O96": -1.49, "O98": -1.68, "H99": 0.65, "Si102": 3.06}, "gap_eV": {"r²SCAN+rVV10": 5.56, "HSE06-D3(BJ)": 6.4}, "band_edges_from_the_vacuum_eV": {"r²SCAN+rVV10": {"highest_filled": -7.22, "lowest_empty": -1.66}, "HSE06-D3(BJ)": {"highest_filled": -7.82, "lowest_empty": -1.43}}, "dipole_e_Å": -0.29}]}], "rates": {"about": "Rates are by transition-state theory, from each named method's energies on r²SCAN+rVV10's structures, with a value for each temperature. The spread is the range of the methods' logarithms. rev-vdW-DF2 and optB88-vdW are close kin, so their agreement shows little. Gases are ideal, with their translation, rigid rotation, symmetry number and spin. Calculated vibrations are r²SCAN+rVV10's harmonic ones, of the whole molecule and of the surface's light atoms that it engages. A small imaginary one counts as real, and any under 50 cm⁻¹ is raised to that. Estimated vibrations come from a rule of ours, which turns a gas's rigid motions into soft vibrations and is fitted to calculated ones, so their prefactors are only typical ones. On 919 calculated states, most of them outside that fit, it misses the free energy's thermal part by 12% on average (about 13-fold in a rate at 280 °C), and by far more with bulky ligands, so it's shifted to match a like calculated state where there is one. Every site is taken to cover 0.2 nm², to match the calculated one, to ignore its neighbours and to trap each molecule that strikes it while it's empty. Desorption follows from that by detailed balance. “At once” marks a constant over kT/h, about 10¹³ s⁻¹, where this theory fails and no spread is given. A reaction's rate is how fast an unreacted site is converted for good, if that were its only reaction. A product can fall back until its by-product leaves, or until a further step uses it up, which is assumed to take a second. Only the time that a site spends unreacted is counted, so a rate can exceed that step's. The rate includes the wait for a molecule, so it can't exceed the collisions, and methods that all reach that limit may still differ on the barrier. Tunnelling, other conformers and a weakly bound molecule's free gliding are left out, so the spread isn't the whole error. These are single steps on an ideal face, and not rates of growth.", "celsius": [150, 250, 350, 450], "gas_pressure_Pa": 10, "log10_collisions_with_a_site_per_second": [4.4, 4.3, 4.3, 4.3], "the_whole_molecule": {"vibrations": "calculated", "entropy_of_adsorption_J_per_mol_K_at_250_C_and_1_bar": -177, "desorption": {"log10_prefactor_per_second_at_250_C": 17.4, "arrhenius_activation_energy_eV_at_250_C": {"r²SCAN+rVV10": 0.57, "rev-vdW-DF2": 0.54, "optB88-vdW": 0.83, "HSE06-D3(BJ)": 0.8, "ωB97M-V": 0.66}, "log10_rate_constant_per_second": {"r²SCAN+rVV10": [10.5, 11.8, 12.7, "at once"], "rev-vdW-DF2": [10.9, 12.1, 13.0, "at once"], "optB88-vdW": [7.4, 9.4, 10.6, 11.5], "HSE06-D3(BJ)": [7.8, 9.7, 10.9, 11.7], "ωB97M-V": [9.4, 11.0, 12.0, 12.7], "spread": [3.5, 2.7, 2.4, null]}}, "log10_share_of_sites_taken_if_it_did_not_react": {"r²SCAN+rVV10": [-6.1, -7.5, -8.4, -9.0], "rev-vdW-DF2": [-6.5, -7.8, -8.6, -9.2], "optB88-vdW": [-3.1, -5.0, -6.3, -7.2], "HSE06-D3(BJ)": [-3.4, -5.3, -6.6, -7.5], "ωB97M-V": [-5.0, -6.6, -7.7, -8.4], "spread": [3.4, 2.8, 2.3, 2.0]}}, "reactions": [{"equation": "O–H* + SiH₃(NSi₂H₆) → O–SiH₃* + disilazane", "vibrations": "calculated", "over_its_transition_state_from_the_bound_molecule": {"log10_prefactor_per_second_at_250_C": 11.1, "arrhenius_activation_energy_eV_at_250_C": {"r²SCAN+rVV10": 0.53, "rev-vdW-DF2": 0.42, "optB88-vdW": 0.53, "HSE06-D3(BJ)": 0.67, "ωB97M-V": 0.62}, "log10_rate_constant_per_second": {"r²SCAN+rVV10": [4.8, 6.0, 6.8, 7.4], "rev-vdW-DF2": [6.1, 7.0, 7.7, 8.1], "optB88-vdW": [4.8, 6.0, 6.8, 7.4], "HSE06-D3(BJ)": [3.1, 4.6, 5.7, 6.4], "ωB97M-V": [3.7, 5.1, 6.1, 6.7], "spread": [3.0, 2.4, 2.0, 1.7]}}, "log10_reverse_rate_constant_per_second": {"r²SCAN+rVV10": [-0.1, 1.8, 3.2, 4.1], "rev-vdW-DF2": [1.7, 3.3, 4.4, 5.2], "optB88-vdW": [1.0, 2.8, 3.9, 4.8], "HSE06-D3(BJ)": [-0.3, 1.7, 3.0, 4.0], "ωB97M-V": [-1.1, 1.1, 2.5, 3.6], "spread": [2.8, 2.2, 1.9, 1.6]}, "desorption_of_its_by_product": {"log10_rate_constant_per_second": {"r²SCAN+rVV10": [12.5, "at once", "at once", "at once"], "rev-vdW-DF2": ["at once", "at once", "at once", "at once"], "optB88-vdW": [11.1, 12.5, "at once", "at once"], "HSE06-D3(BJ)": [11.3, 12.6, "at once", "at once"], "ωB97M-V": [11.9, "at once", "at once", "at once"]}}, "log10_chance_that_a_colliding_molecule_reacts_before_it_leaves": {"r²SCAN+rVV10": [-5.7, -5.9, -5.9, -5.9], "rev-vdW-DF2": [-4.8, -5.1, -5.3, -5.4], "optB88-vdW": [-2.7, -3.4, -3.9, -4.2], "HSE06-D3(BJ)": [-4.7, -5.0, -5.2, -5.3], "ωB97M-V": [-5.8, -5.9, -5.9, -5.9], "spread": [3.1, 2.5, 2.0, 1.7]}, "log10_rate_per_site_per_second_if_it_were_the_only_reaction": {"r²SCAN+rVV10": [-1.3, -1.5, -1.6, -1.7], "rev-vdW-DF2": [-0.4, -0.8, -1.0, -1.1], "optB88-vdW": [1.7, 0.9, 0.5, 0.1], "HSE06-D3(BJ)": [-0.3, -0.7, -0.9, -1.0], "ωB97M-V": [-1.4, -1.5, -1.6, -1.7], "spread": [3.1, 2.4, 2.1, 1.8]}}, {"equation": "O–H* + SiH₃(NSi₂H₆) → O–SiH₂(NSi₂H₆)* + H₂", "vibrations": "calculated and estimated", "over_its_transition_state_from_the_bound_molecule": {"log10_prefactor_per_second_at_250_C": 11.1, "log10_rate_constant_per_second": {"r²SCAN+rVV10": [-3.7, -0.9, 1.0, 2.4], "rev-vdW-DF2": [-4.4, -1.4, 0.6, 2.0], "optB88-vdW": [-7.0, -3.6, -1.2, 0.5], "HSE06-D3(BJ)": [-6.4, -3.0, -0.8, 0.9], "ωB97M-V": [-7.9, -4.3, -1.8, 0.0], "spread": [4.2, 3.4, 2.8, 2.4]}}, "log10_rate_per_site_per_second_if_it_were_the_only_reaction": {"r²SCAN+rVV10": [-9.8, -8.4, -7.4, -6.6], "rev-vdW-DF2": [-10.8, -9.2, -8.1, -7.2], "optB88-vdW": [-10.1, -8.6, -7.5, -6.8], "HSE06-D3(BJ)": [-9.8, -8.3, -7.3, -6.6], "ωB97M-V": [-12.9, -10.9, -9.5, -8.4], "spread": [3.1, 2.6, 2.2, 1.8]}}]}, "run_times": ["placing of the adsorbate's starts, by geometry alone: 4 s on 4 vCPUs (Intel Xeon).", "relaxations with a learned potential, and not DFT, 2 runs (114 atoms): 3 to 43 s each on one shared H100.", "anneals by molecular dynamics, and relaxations with a learned potential, and not DFT, 3 runs (104 to 114 atoms): 36 to 57 s each on one shared H100.", "search for poses with the learned potential PET-MAD-S 1.6.0 and D3 (114 atoms): 2,122 s on 16 vCPUs (AMD EPYC).", "r²SCAN+rVV10 relaxation, with the learned potential PET-MAD choosing the steps, 14 runs (101 to 114 atoms): 36 to 401 s each on 16 vCPUs (AMD EPYC, Intel Xeon).", "r²SCAN+rVV10 single point, with a search for lower electronic states, 15 runs (101 to 114 atoms): 43 to 196 s each on 16 vCPUs (AMD EPYC, Intel Xeon).", "r²SCAN+rVV10 relaxation of a molecule in the DFT code, with the learned potential PET-MAD choosing the steps, 3 runs (2 to 13 atoms): 21 to 105 s each on 8 vCPUs (AMD EPYC, Intel Xeon).", "r²SCAN+rVV10 single point of a molecule in the DFT code, with a search for lower electronic states, 3 runs (2 to 13 atoms): 26 to 48 s each on 8 vCPUs (AMD EPYC, Intel Xeon).", "search for the step's paths with the learned potential PET-MAD and D3(BJ), 2 runs (114 atoms): 2,259 to 3,569 s each on 16 vCPUs (Intel Xeon).", "first guesses at the step's saddles with the learned potential PET-MAD and D3(BJ), 2 runs (114 atoms): 409 to 470 s each on 16 vCPUs (AMD EPYC, Intel Xeon).", "searches for saddles and their ends with a learned potential, and not DFT, 6 runs (114 atoms): 42 to 150 s each on one shared H100.", "turning groups about their bonds, with no energies, 2 runs: 2 s each on 4 vCPUs (AMD EPYC, Intel Xeon).", "checks of the proposed structures with the learned potential PET-MAD and D3(BJ), 2 runs (114 atoms): 217 to 222 s each on 8 vCPUs (AMD EPYC).", "r²SCAN+rVV10 search for saddles and their ends in the DFT code, with the learned potential PET-MAD choosing the steps, 2 runs (114 atoms): 658 to 2,154 s each on 32 vCPUs (AMD EPYC, Intel Xeon).", "r²SCAN+rVV10 search for saddles and their ends in the DFT code, with the learned potential PET-MAD choosing the steps (114 atoms): 446 s on 16 vCPUs (Intel Xeon).", "rev-vdW-DF2 single point of a molecule in the DFT code, with a search for lower electronic states, 3 runs (2 to 13 atoms): 14 to 32 s each on 8 vCPUs (AMD EPYC, Intel Xeon).", "optB88-vdW single point of a molecule in the DFT code, with a search for lower electronic states, 3 runs (2 to 13 atoms): 13 to 32 s each on 8 vCPUs (AMD EPYC, Intel Xeon).", "HSE06-D3(BJ) single point of a molecule in the DFT code, with a search for lower electronic states, 3 runs (2 to 13 atoms): 15 to 77 s each on 8 vCPUs (AMD EPYC, Intel Xeon).", "ωB97M-V single point of a molecule in the DFT code, with a search for lower electronic states, 3 runs (2 to 13 atoms): 28 to 103 s each on 8 vCPUs (AMD EPYC, Intel Xeon).", "rev-vdW-DF2 single point, with a search for lower electronic states, 2 runs (101 to 114 atoms): 30 to 146 s each on 16 vCPUs (AMD EPYC, Intel Xeon).", "optB88-vdW single point, with a search for lower electronic states, 2 runs (101 to 114 atoms): 28 to 36 s each on 16 vCPUs (AMD EPYC).", "HSE06-D3(BJ) single point, with a search for lower electronic states (101 atoms): 16 s on one H200.", "ωB97M-V single point, with a search for lower electronic states (101 atoms): 32 s on one H200.", "rev-vdW-DF2 single points on 4 structures in the DFT code, with a search for lower electronic states, 2 runs (114 atoms): 231 to 402 s each on 16 vCPUs (Intel Xeon).", "optB88-vdW single points on 4 structures in the DFT code, with a search for lower electronic states, 2 runs (114 atoms): 237 to 491 s each on 16 vCPUs (Intel Xeon).", "HSE06-D3(BJ) single points on 4 structures in the DFT code, with a search for lower electronic states, 2 runs (114 atoms): 1,955 to 2,323 s each on 16 vCPUs (Intel Xeon).", "ωB97M-V single points on 4 structures in the DFT code, with a search for lower electronic states, 2 runs (114 atoms): 1,541 to 3,313 s each on 16 vCPUs (AMD EPYC, Intel Xeon).", "r²SCAN+rVV10 force constants by finite differences in the DFT code, 7 runs (101 to 114 atoms): 179 to 2,172 s each on 16 vCPUs (AMD EPYC, Intel Xeon).", "r²SCAN+rVV10 force constants by finite differences in the DFT code, 2 runs (10 to 13 atoms): 368 to 757 s each on 8 vCPUs (Intel Xeon).", "HSE06-D3(BJ) single point, with a search for lower electronic states (114 atoms): 324 s on 16 vCPUs (Intel Xeon).", "ωB97M-V single point, with a search for lower electronic states (114 atoms): 1,298 s on 16 vCPUs (Intel Xeon)."]}